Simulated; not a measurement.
{"formula": "Y8SiTe3S3", "space_group": "R-3m", "property": "Bader charges", "method": {"name": "r²SCAN+rVV10, with Bader's analysis of the density", "program": "our DFT code", "known_error": "In our tests on over 100 crystals, our DFT code's and VASP's mean charges of an element differed by 0.01 e in the median, and by about 0.3 e at most, in perchlorates, where our DFT code's match a calculation with all the electrons."}, "notes": ["Sites are numbered by element in the order of the structure's list, and are given only where an element's atoms differ by 0.05 e or more.", "A Bader charge is not an oxidation state: in a salt it's usually smaller, and in an alloy it also counts how the atoms share the space.", "Our own script averages the atoms' charges, and gives any maximum of the density on a bond between two like atoms of a non-metal or metalloid to those atoms.", "Electrons between the atoms, as in an electride, count as an atom's unless the density has a maximum there.", "The values leave out spin–orbit coupling."], "values": {"mean_charges_e": {"Y": 1.54, "Si": -2.21, "Te": -1.53, "S": -1.84}, "charges_of_unlike_sites_e": {"Y1": 1.69, "Y2": 1.49}, "mean_basin_volumes_Å3": {"Y": 19.2, "Si": 33.1, "Te": 40.2, "S": 28.4}}, "structure": {"cell": {"a": 8.087, "c": 20.77}, "sites": [["Y", "6c", 0, 0, 0.2653], ["Y", "18h", 0.1639, 0.8361, 0.5945], ["Si", "3a", 0, 0, 0], ["Te", "9d", 0.5, 0, 0.5], ["S", "9e", 0.5, 0, 0]], "relaxed_in": "r²SCAN+rVV10", "starting_structure": "a calculated one from the Alexandria database"}, "ground_state": {"method": "r²SCAN+rVV10", "program": "our DFT code", "energy_above_hull_meV_per_atom": 51, "magnetic_order": "none"}, "run_times": {"this_property": ["Our DFT code, r²SCAN+rVV10 single point with Bader charges (15 atoms, 6×6×6 k-mesh): 18 s on 16 vCPUs (AMD EPYC)."]}}